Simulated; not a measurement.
{"step": "Al(CH3)Br2* → AlBr2* + CH3*", "face": "Mo(110)", "about": "Part of a network of reactions for the thermal atomic layer deposition of Mo on itself. The slab was cut from the crystal at rev-vdW-DF2's lattice (a = 3.149 Å), and is 6.7 Å thick, with its lowest 50% of atoms held. In rev-vdW-DF2's tests of this slab with Cl, CO and an adatom, a finer k-mesh than the energies' moved an energy of adsorption by up to 0.03 eV (1.5%), a wider cell (where the site was the same) by 0.02 eV (0.8%), and more held layers by 0.02 eV (0.9%), where the percentages are of those energies' mean size. ", "method": "Plane-wave PAW DFT in our DFT code. rev-vdW-DF2 made the structures and vibrations, from starts that learned potentials proposed, and r²SCAN+rVV10, optB88-vdW and RPBE are single points on those structures. optB88-vdW is close kin to rev-vdW-DF2, so their agreement shows little, and RPBE has no dispersion, so it binds large fragments too weakly. A star marks what is adsorbed. Each fragment is alone in its cell on a clean face, where a film that grows is crowded and rough. Energies are electronic, with no zero-point energy unless they say so. The slab is Mo64, with its lowest 32 atoms held, in a cell of 1.12 nm² by 25 Å, with a dipole correction. Its k-mesh is 2×2 shifted for structures and 3×3 for energies, which are extrapolated from a Gaussian smearing of 0.2 eV. Each energy had a search for lower electronic states. rev-vdW-DF2's also tested for a magnet, and the other methods have spin only where it found one. Wavenumbers are with the slab held still, so by the reduced mass the stretch of a bond to one of its atoms is too low, by up to about half where that atom is much the lighter. Reactants and products are each at their lowest found, and apart, from runs that aren't among those timed here. Free molecules and solids were relaxed in rev-vdW-DF2 too, in cells and meshes of their own, and each method has one cutoff for them and the slab. Atoms count as bonded within 1.22 times the sum of their covalent radii plus 0.1 Å, and hollows of different stacking aren't told apart.", "search": "The learned potential PET-MAD began 36 scans and 80 guesses with the bonds half made, and refined the lowest. Another learned potential climbed from 32 copies of the lowest tops. DFT tried 2 of the lowest paths, and a lower one may exist. Moves between sites and conformers are taken to be faster than the step. One calculator jumped between all these structures, which is the likely cause of any warning on its trajectory's energy.", "known_errors": ["Against 15 barriers of small molecules on Ru, Rh, Ir and NiAl, derived from measurements (three are those of functionals that match molecular beams, one of them RPBE), the mean absolute error was 0.41 eV (46% of the mean size) in rev-vdW-DF2, 0.50 (55%) in r²SCAN+rVV10, 0.35 (39%) in optB88-vdW and 0.16 (18%) in RPBE. On average rev-vdW-DF2 put the 7 from the gas 0.56 eV (77%) too low, the 5 splittings on the surface 0.29 eV (31%) too low and the 3 recombinations 0.28 eV (22%) too high. In rev-vdW-DF2, 29 differences between them of over 0.2 eV (0.87 on average) were 58% off, and 86% had the right sign. So rev-vdW-DF2 missed our pass mark (0.2 eV and 25%, with differences under 50% off and 85% right in sign). RPBE met it. Trends between faces are barely tested. No measured case had a halogen, a precursor or a large ligand, or was on Mo or a silicide.", "In all 26 whole reactions that were checked against tabulated enthalpies (of metal halides, carbonyls and RuO₄), all four methods put the way from the gaseous precursor to the film too far uphill, by a mean 1.6 to 1.9 eV a molecule (47% to 57% of the mean size). Their spread doesn't show this error, and how it's shared among the steps is unknown.", "A random 162 steps were searched again on PET-MAD alone, about three times as hard and from another seed. In rev-vdW-DF2 its top was over 0.1 eV lower (about 14% of a typical barrier) in 24, and that much higher in 11. Only 10 of the lower ones were converged saddles that lead to the products, and those were at most 0.5 eV lower.", "As a test of the program alone, VASP made r²SCAN+rVV10 single points on the same structures for 1099 steps of smaller fragments without spin. Its barriers differed from our DFT code's by a mean 0.004 eV (0.6% of their mean size), and by at most 0.03."], "outcome": "On the lowest proposed path DFT couldn't converge this step's saddle, so the barrier is only an estimate, which may be too high or too low. The top is no stationary point: DFT relaxed it with its reacting coordinates held where PET-MAD's path was highest, and with springs on any other bond within the adsorbate that was about to part. Its distances from the slab were held too, as a first relaxation slid away from that point or was otherwise unsound. ", "in_rev-vdW-DF2": {"apart": {"AlBr2*": "Al to 4 Mo; Br to 1 Mo (×2)", "CH3*": "C to 3 Mo"}, "at_the_top": {"bonds_to_the_slab_Å": {"C4–Mo(s)": [2.5], "H6–Mo(s)": [2.14]}, "own_bonds_Å": {"Al1–Br2": 2.25, "Al1–Br3": 2.25, "Al1–C4": 1.98, "C4–H5": 1.13, "C4–H6": 1.14, "C4–H7": 1.11}, "bader_charge_e": -0.13, "bader_charges_e": {"Al1": 2.21, "Br2": -0.77, "Br3": -0.76, "C4": -0.88, "H5": 0.02, "H6": -0.0, "H7": 0.04}, "work_function_eV": {"clean": 4.84, "with_it": 4.67}, "d_band_centre_of_the_bonded_atoms_when_clean_eV": -0.21, "largest_move_of_a_slab_atom_Å": 0.1, "wavenumbers_cm-1": "9i 7i 5 22 54 95 102 147 221 297 315 469 612 682 804 963 1269 1357 2429 2628 2908", "structure_Å": "Al1 0.00 0.00 4.06; Br2 -2.16 -0.64 4.11; Br3 1.22 -0.06 5.94; C4 0.81 0.65 2.37; H5 0.17 1.51 2.04; H6 0.76 -0.31 1.75; H7 1.86 0.99 2.50; Mo(s) -0.22 0.61 0.09"}}, "notes": ["Al(CH3)Br2* has no energy, as it relaxed to Al(CH3)* + 2 Br*.", "No barrier was sought between the gas and its adsorbed state."], "run_times": ["a search for a fragment's poses with the learned potential PET-MAD (71 atoms): 534 s on 16 vCPUs (AMD EPYC).", "a search for a step's saddles with the learned potential PET-MAD (71 atoms): 3,011 s on 16 vCPUs (Intel Xeon).", "rev-vdW-DF2 search for a saddle and its ends in our DFT code, with the learned potential PET-MAD choosing the steps (71 atoms): 3,730 s on 16 vCPUs (Intel Xeon).", "rev-vdW-DF2 relaxation of a slab in our DFT code (64 atoms): 29 s on 16 vCPUs (AMD EPYC).", "rev-vdW-DF2 single point on a slab in our DFT code, with a search for lower electronic states, 3 runs (64 to 71 atoms): 20 to 599 s each on 16 vCPUs (AMD EPYC, Intel Xeon).", "r²SCAN+rVV10 single point on a slab in our DFT code, with a search for lower electronic states, 2 runs (64 to 71 atoms): 166 to 491 s each on 16 vCPUs (AMD EPYC, Intel Xeon).", "optB88-vdW single point on a slab in our DFT code, with a search for lower electronic states, 2 runs (64 to 71 atoms): 41 to 65 s each on 16 vCPUs (AMD EPYC).", "RPBE single point on a slab in our DFT code, with a search for lower electronic states, 2 runs (64 to 71 atoms): 45 to 92 s each on 16 vCPUs (AMD EPYC, Intel Xeon).", "searches for saddles and their ends with a learned potential, and not DFT (71 atoms): 47 s on one shared H100.", "rev-vdW-DF2 relaxation of a held top in our DFT code, with the learned potential PET-MAD choosing the steps (71 atoms): 69 s on 16 vCPUs (AMD EPYC).", "rev-vdW-DF2 force constants of an adsorbate by finite differences in our DFT code, 2 runs (71 atoms): 412 to 479 s each on 16 vCPUs (AMD EPYC, Intel Xeon)."]}